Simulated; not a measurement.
{"formula": "Sr2CuIrO6", "space_group": "I4/m", "property": "magnetic ordering temperature, exchange couplings and magnons", "method": {"name": "r²SCAN linear response, with a classical Monte Carlo", "program": "The DFT code and UppASD 6.0.2"}, "notes": ["These values belong to the calculated collinear order, which may well not be the real one, and another order would have others.", "The spins are turned slightly, with all the electrons free to relax, and the energy is mapped on E = −Σ J e·e over pairs of unit vectors, so a positive J favours parallel spins.", "The response leaves out the U with which the crystal was relaxed.", "The model leaves out anisotropy, which can hold a collinear order against a small gain.", "The Curie–Weiss temperature is much rougher than an ordering temperature, and can have the wrong sign where couplings compete.", "A coupling's neighbours are the number of such pairs that an atom of its first site has, on average.", "An element's sites are numbered as they come in the structure.", "The values leave out spin–orbit coupling.", "The remaining notes are on the crystal's structure and ground state.", "The magnetic orders were compared without spin–orbit coupling, which is strong on Ir, and can change which is lowest.", "r²SCAN+U can choose the wrong magnetic order, or give one to a crystal that really has none.", "Where Cu is beyond divalent, the gap and the moments can be false: r²SCAN with a U gave both to LaCuO₃, whose films are paramagnetic metals (Wang et al., arXiv:2504.07369, 2025)."], "caution": "Some of these results are doubtful; see the notes after them.", "values": {"neel_temperature_K": null, "mean_field_temperature_K": null, "curie_weiss_temperature_K": -115, "model_keeps_the_order": false, "magnon_bandwidth_meV": null, "mean_spins_with_what_they_induce_μB": {"Cu": 0.87, "Ir": 2.77}, "chief_couplings": [{"pair": "Cu–Ir", "distance_Å": 3.8, "neighbours": 2, "spins": "parallel", "J_meV": 9.9}, {"pair": "Cu–Ir", "distance_Å": 3.8, "neighbours": 2, "spins": "opposed", "J_meV": -4.4}, {"pair": "Cu–Ir", "distance_Å": 4.26, "neighbours": 2, "spins": "half opposed", "J_meV": 0.7}, {"pair": "Cu–Cu", "distance_Å": 5.37, "neighbours": 2, "spins": "opposed", "J_meV": 1.8}, {"pair": "Cu–Cu", "distance_Å": 5.37, "neighbours": 2, "spins": "parallel", "J_meV": -1.3}, {"pair": "Cu–Cu", "distance_Å": 7.6, "neighbours": 4, "spins": "opposed", "J_meV": -2.6}, {"pair": "Ir–Ir", "distance_Å": 5.37, "neighbours": 2, "spins": "parallel", "J_meV": -5.6}, {"pair": "Ir–Ir", "distance_Å": 5.37, "neighbours": 2, "spins": "opposed", "J_meV": -1.7}, {"pair": "Ir–Ir", "distance_Å": 5.71, "neighbours": 8, "spins": "half opposed", "J_meV": -2.7}, {"pair": "Ir–Ir", "distance_Å": 7.6, "neighbours": 2, "spins": "opposed", "J_meV": -1.3}, {"pair": "Ir–Ir", "distance_Å": 7.6, "neighbours": 2, "spins": "opposed", "J_meV": -0.3}]}, "structure": {"cell": {"a": 5.373, "c": 8.52}, "sites": [["Sr", "4d", 0, 0.5, 0.25], ["Cu", "2a", 0, 0, 0], ["Ir", "2b", 0, 0, 0.5], ["O", "4e", 0, 0, 0.2731], ["O", "8h", 0.1978, 0.3065, 0]], "relaxed_in": "r²SCAN+U (U = 3 eV on Cu)", "starting_structure": "a calculated one, made by putting other elements into a structure from the Materials Project or the Crystallography Open Database and relaxing it with the learned potential PET-OMat"}, "ground_state": {"method": "r²SCAN+U", "program": "dft", "energy_above_hull_meV_per_atom": 0, "magnetic_order": "antiferromagnetic"}, "notes_on_the_results": {"notes": ["In this calculation it is an insulator. The moments on O1 (0.20 μB) and O2 (0.27 μB) count as induced, and not as spins. Induced moments are by Hirshfeld's partitioning.", "All of one atom's couplings add up to: Cu +34.3, Ir +26.8 meV. In such a sum each counts as positive where it favours this order. The model fades them out between 7 and 14 Å, and each sum is of the faded ones, though the chief couplings are given whole. Pairs that the crystal's symmetry relates have different couplings in this order, which no Heisenberg model on a rigid lattice would give. One cause may be that the order strains the cell, so that the pairs' lengths differ from those listed by up to 0.02 Å. The couplings are therefore averaged, and then add up to: Cu +10.2, Ir +3.67 meV. In the model, parallel spins lie 9.2 meV per spin above this order, with the structure held.", "Cooled in UppASD, the model ends in a spiral or canted state, 2.2 meV per spin below this order. That gain is 39.3% of the cooled state's energy. In that state the Cu–Ir pairs at 3.80 Å that are opposed in this order have a mean cosine of +0.37, and the Ir–Ir pairs at 5.71 Å that are parallel in this order have a mean cosine of −0.55. That is for the averaged couplings. With those that were calculated, a small turn lowers this order's energy.", "In a classical Monte Carlo (UppASD) the cooled state orders at 18 K, against 46 K in mean field. Since that state isn't the collinear order that was calculated, neither of its temperatures is given as a value. Couplings from small turns may not hold so far from the calculated order, so they suggest only that turning some spins would lower it.", "The response is on a k-mesh of 108 points, with a smearing of 0.05 eV.", "With the same couplings, quantum spins that all had one S would have mean-field and Curie–Weiss temperatures (S + 1)/S times as large as these classical ones. But the model's moments differ in size, and if the real spins do too, no such factor holds.", "On Cu, r²SCAN's magnons are probably too high, as Sr₂CuO₂Cl₂'s are by nearly half.", "The remaining notes are on the crystal's structure and ground state.", "In its magnetic order, a distortion shifts atoms by up to 0.03 Å, which is averaged out in the structure that is given.", "The crystal has moments on Ir, which has no U, and in our tests on such compounds the gap in r²SCAN+U was typically a third of HSE06's."]}, "run_times": {"this_property": ["r²SCAN single point (20 atoms, 75 k-points, spin-polarised, light settings): 27 s on 16 vCPUs (AMD EPYC).", "r²SCAN single point with exchange couplings (20 atoms, 108 k-points, spin-polarised): 5.9 min on 16 vCPUs (Intel Xeon).", "UppASD, classical Heisenberg Monte Carlo temperature scan with the model's ground state (4 spins and 372 couplings per cell, supercells of some thousands of spins): 2.6 min on 2 vCPUs (AMD EPYC).", "Together these used 1.8 vCPU-hours."]}}